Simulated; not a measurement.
{"formula": "K3FeO3", "space_group": "C2/m", "property": "magnetic ordering temperature, exchange couplings and magnons", "method": {"name": "r²SCAN linear response, with a classical Monte Carlo", "program": "The DFT code and UppASD 6.0.2"}, "notes": ["These values belong to the calculated collinear order, which may well not be the real one, and another order would have others.", "The spins are turned slightly, with all the electrons free to relax, and the energy is mapped on E = −Σ J e·e over pairs of unit vectors, so a positive J favours parallel spins.", "The response leaves out the U with which the crystal was relaxed.", "The model leaves out anisotropy, which can hold a collinear order against a small gain.", "The Curie–Weiss temperature is much rougher than an ordering temperature, and can have the wrong sign where couplings compete.", "A coupling's neighbours are the number of such pairs that an atom of its first site has, on average.", "With the same couplings, quantum spins S would have mean-field and Curie–Weiss temperatures (S + 1)/S times as large as these classical ones.", "An element's sites are numbered as they come in the structure.", "The remaining notes are on the crystal's structure and ground state.", "A real form can lie above another if it is made at high pressure or temperature. DFT can also misrank two forms, as r²SCAN puts rutile above anatase, and hcp Co above bcc.", "In our tests on oxides, the gap in r²SCAN with a U missed measured ones by 0.5 eV on average, and was about as often too wide as too narrow.", "r²SCAN+U can choose the wrong magnetic order, or give one to a crystal that really has none."], "caution": "Some of these results are doubtful; see the notes after them.", "structure": {"cell": {"a": 7.137, "b": 11.074, "c": 6.473, "beta": 102.05}, "sites": [["K", "4g", 0, 0.1885, 0], ["K", "4h", 0, 0.2606, 0.5], ["K", "4i", 0.3736, 0, 0.1457], ["Fe", "4i", 0.1702, 0, 0.6436], ["O", "4i", 0.0978, 0, 0.3353], ["O", "8j", 0.2057, 0.3624, 0.2344]], "relaxed_in": "r²SCAN+U (U = 2.5 eV on Fe)", "starting_structure": "a measured one from the Crystallography Open Database"}, "values": {"neel_temperature_K": null, "mean_field_temperature_K": null, "curie_weiss_temperature_K": -283, "model_keeps_the_order": false, "magnon_bandwidth_meV": null, "mean_spins_with_what_they_induce_μB": {"Fe": 4.91}, "chief_couplings": [{"pair": "Fe–Fe", "distance_Å": 2.73, "neighbours": 1, "spins": "opposed", "J_meV": -70.1}, {"pair": "Fe–Fe", "distance_Å": 5.86, "neighbours": 1, "spins": "opposed", "J_meV": -1.3}, {"pair": "Fe–Fe", "distance_Å": 6.59, "neighbours": 4, "spins": "parallel", "J_meV": -0.15}]}, "ground_state": {"method": "r²SCAN+U", "program": "dft", "energy_above_hull_meV_per_atom": 10, "magnetic_order": "antiferromagnetic"}, "notes_on_the_results": {"notes": ["In this calculation it is an insulator. The moment on O2 (0.29 μB) counts as induced, and not as a spin. Induced moments are by Hirshfeld's partitioning.", "All of one atom's couplings add up to: Fe +71.9 meV. In such a sum each counts as positive where it favours this order. The model fades them out between 7 and 14 Å, and each sum is of the faded ones, though the chief couplings are given whole. In the model, parallel spins lie 73 meV per spin above this order, with the structure held.", "Cooled in UppASD, the model ends in another collinear order, 0.06 meV per spin below this order. That gain is 0.2% of the cooled state's energy. In that state the Fe–Fe pairs at 6.59 Å that are parallel in this order have a mean cosine of −1.00, and the Fe–Fe pairs at 7.14 Å that are opposed in this order have a mean cosine of +1.00.", "In a classical Monte Carlo (UppASD) it is disordered even at a twenty-fifth of the 279 K of mean field, so no ordering temperature or magnons are given. Its couplings of over a twentieth of the strongest join the spins only into small groups.", "The response is on a k-mesh of 80 points, with a smearing of 0.05 eV.", "For Cr, Mn, Fe and Ni, r²SCAN's couplings are usually too strong (judging by Alaei et al., arXiv:2504.15764). Classical spins order too low, which partly hides that in the temperature.", "The remaining notes are on the crystal's structure and ground state.", "The crystal lies 10 meV per atom above another structure of this formula, one built by analogy in space group Cmc2_1."]}, "run_times": {"this_property": ["r²SCAN single point (14 atoms, 64 k-points, spin-polarised, light settings): 30 s on 4 vCPUs (AMD EPYC).", "r²SCAN single point with exchange couplings (14 atoms, 80 k-points, spin-polarised): 3.2 min on 16 vCPUs (Intel Xeon).", "UppASD, classical Heisenberg Monte Carlo temperature scan with the model's ground state and spin waves (2 spins and 89 couplings per cell, supercells of some thousands of spins): 52 s on 2 vCPUs (AMD EPYC).", "Together these used 56 vCPU-minutes."]}}